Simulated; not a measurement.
{"formula": "BaAu2O4", "space_group": "I4_1/a", "property": "lattice thermal conductivity", "of": {"temperature_K": 300}, "method": {"name": "the phonons' Boltzmann equation with three-phonon, four-phonon and isotope scattering, and wave-like tunnelling between branches, on forces from r²SCAN", "program": "The DFT code, phono3py 4.13 and FourPhonon 1.3, with our own scripts for the force constants", "known_error": "In our test of r²SCAN near 300 K on 44 crystals that are bonded in three dimensions, it lay typically 13% above single crystals' measured values and 50% above polycrystals', and one in ten was off by a factor of 2."}, "notes": ["The crystal is taken as perfectly ordered, and any mixing of its elements on one kind of site, as in a solid solution, would usually lower the conductivity, and greatly if their masses differ widely.", "The conductivity is a mean over directions, for the perfect lattice as it is at 0 K, whether or not that survives to this temperature.", "The force constants were fitted to the forces in 100 randomly displaced supercells, with Born charges found by perturbation theory with r²SCAN.", "The strongest bonds set the cubic forces' share, which says little of a loosely held atom.", "The carriers' medians are weighted by the heat that each mode carries, and that of the free path needn't be the product of the other two. These medians follow whichever modes still carry the heat, so more scattering can raise them.", "Branches are counted from the lowest at each wavevector.", "The phonons' mesh has 490 wavevectors, and a listed mode's share of the heat is that of all its equivalent wavevectors together. The modes nearest Γ also stand for the longer waves that the mesh misses, so their shares, and those of the lowest frequencies, depend on the mesh.", "Tunnelling between branches is in the conductivity, and is left out of the shares of the heat and of the medians.", "The grains' walls are taken to scatter every phonon. The values by axis within one grain have the bulk crystal's tunnelling.", "Wavevectors q are in the reciprocal axes of the conventional cell.", "The values leave out spin–orbit coupling.", "The remaining notes are on the crystal's structure and ground state.", "In our tests on compounds of Rh, Ir, Pd, Pt or Au with oxygen or a halogen, the gap in r²SCAN was typically 30 to 50% narrower than HSE06's, which may itself be too wide."], "structure": {"origin_choice": 2, "cell": {"a": 6.472, "c": 10.27}, "sites": [["Ba", "4a", 0, 0.25, 0.125], ["Au", "8d", 0, 0, 0.5], ["O", "16f", 0.1491, 0.0153, 0.3291]], "relaxed_in": "r²SCAN", "starting_structure": "a measured one from the Crystallography Open Database"}, "values": {"conductivity_W_per_m_K": 12, "conductivity_by_axis_W_per_m_K": {"a": 11, "b": 11, "c": 13}, "isotopically_pure_conductivity_W_per_m_K": 12, "conductivity_in_100_nm_grains_W_per_m_K": 6.4, "conductivity_by_axis_within_one_100_nm_grain_W_per_m_K": {"a": 6.1, "b": 6.1, "c": 6.8}, "frequency_below_which_heat_is_carried_in_100_nm_grains_cm-1": {"50%": 63, "90%": 150}, "percent_of_heat_by_the_lowest_three_branches_in_100_nm_grains": 60, "lattice_thermal_diffusivity_mm2_per_s": 5.4, "isochoric_heat_capacity_MJ_per_m3_K": 2.15, "heat_carriers": {"median_free_path_nm": 85, "median_speed_km_per_s": 2.1, "median_lifetime_ps": 34, "percent_of_heat_capacity_that_carries_half_the_heat": 1.5}, "frequency_below_which_heat_is_carried_cm-1": {"50%": 47, "90%": 107}, "percent_of_heat_by_frequency_cm-1": {"0 to 20": 12, "20 to 40": 26, "40 to 60": 25, "60 to 80": 17, "80 to 100": 9, "100 to 120": 4, "120 to 140": 2, "140 to 160": 1, "160 to 180": 1, "over 180": 4}, "percent_of_heat_by_branch": {"1": 30, "2": 21, "3": 24, "4": 4, "5": 4, "6": 2, "7 to 42": 14}, "modes_that_carry_the_most_heat": [{"branch": 3, "at": "q = (1/7, 0, 1/5)", "equivalent_wavevectors": 8, "frequency_cm-1": 42, "speed_km_per_s": 4.4, "lifetime_ps": 47, "percent_of_heat": 4.0}, {"branch": 3, "at": "q = (1/7, 0, 0)", "equivalent_wavevectors": 4, "frequency_cm-1": 27, "speed_km_per_s": 3.7, "lifetime_ps": 76, "percent_of_heat": 2.8}, {"branch": 2, "at": "q = (1/7, 0, 0)", "equivalent_wavevectors": 4, "frequency_cm-1": 15, "speed_km_per_s": 2.1, "lifetime_ps": 240, "percent_of_heat": 2.8}, {"branch": 1, "at": "q = (1/7, 0, 1/5)", "equivalent_wavevectors": 8, "frequency_cm-1": 18, "speed_km_per_s": 2.2, "lifetime_ps": 130, "percent_of_heat": 2.6}, {"branch": 1, "at": "q = (1/7, 0, 0)", "equivalent_wavevectors": 4, "frequency_cm-1": 13, "speed_km_per_s": 2.7, "lifetime_ps": 130, "percent_of_heat": 2.5}, {"branch": 3, "at": "q = (1/7, 1/7, 1/5)", "equivalent_wavevectors": 8, "frequency_cm-1": 50, "speed_km_per_s": 4.1, "lifetime_ps": 34, "percent_of_heat": 2.2}, {"branch": 3, "at": "q = (0, 0, 1/5)", "equivalent_wavevectors": 2, "frequency_cm-1": 33, "speed_km_per_s": 5.0, "lifetime_ps": 65, "percent_of_heat": 1.9}, {"branch": 3, "at": "q = (1/7, 0, 2/5)", "equivalent_wavevectors": 8, "frequency_cm-1": 69, "speed_km_per_s": 4.2, "lifetime_ps": 31, "percent_of_heat": 1.8}], "heat_capacity_weighted_anharmonic_linewidth_percent_of_frequency": 1.5, "cubic_forces_at_classical_thermal_displacements_percent_of_harmonic": 15, "four_phonon_percent_of_heat_carrying_phonons_scattering": 5, "tunnelling_percent_of_conductivity": 2}, "ground_state": {"method": "r²SCAN", "program": "dft", "energy_above_hull_meV_per_atom": 0, "magnetic_order": "none"}, "notes_on_the_results": {"notes": ["The conductivity would be 6% higher without four-phonon scattering, and unchanged in the relaxation-time approximation.", "Our own correction for the longest sound waves, which phono3py's mesh samples poorly, gives 12% of the conductivity.", "Tunnelling isn't calculated again for the mean values without four-phonon scattering, with one isotope of each element and in grains, but is held at 0.22 W/(m K).", "By the fitted force constants, the lowest optical mode at Γ is 88 cm⁻¹, with 52% of its kinetic energy on Au and 44% on Ba; and the lowest mode of the waves that double the cell, at the zone-boundary point q = (0, 0, 1), is 53 cm⁻¹, moving the atoms mostly perpendicular to c, with 54% of its kinetic energy on Au, 31% on Ba and 15% on O.", "A separate calculation of its harmonic spectrum, by frozen waves, found no imaginary mode at its own wavevectors."]}, "run_times": {"this_property": ["Drawing of randomly displaced supercells: 2 s on 4 vCPUs (Intel Xeon).", "r²SCAN single point, 98 runs: from 10 s (42 atoms, 12 k-points) to 43 s (70 atoms, 16 k-points) on 16 vCPUs (AMD EPYC), summing to 33 min.", "r²SCAN single point, 6 runs (42 atoms, 9 k-points): 24 to 31 s each on 4 vCPUs (AMD EPYC), summing to 2.7 min.", "r²SCAN DFPT permittivity and Born charges with their ground state (14 atoms, 75 k-points, further k-points of its own for the field's response): 25 s on 4 vCPUs (Intel Xeon 6975P-C).", "phono3py and FourPhonon, phonon Boltzmann transport with three-phonon scattering and randomly sampled four-phonon processes, after a fit of force constants to given forces (14 atoms, 490 three-phonon q-points): 5.6 min on 16 vCPUs (Intel Xeon).", "Together these used 11 vCPU-hours."]}}